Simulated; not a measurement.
{"step": "Mo(NH)F3* → MoF3* + NH*", "face": "β-Mo₂N(001)", "about": "Part of a network of reactions for the thermal atomic layer deposition of Mo2N on itself. The slab was cut from the crystal at rev-vdW-DF2's lattice (a = 4.244, c = 7.987 Å), and is 10.3 Å thick, with its lowest 67% of atoms held and Mo and N outermost. In rev-vdW-DF2 it had the lowest surface energy of 12 endings with the film's own formula, of 8 low-index faces that aren't polar, each in its smallest cell. In rev-vdW-DF2's tests of this slab with Cl, CO and an adatom, a finer k-mesh than the energies' moved an energy of adsorption by up to 0.03 eV (1.3%), a wider cell (where the site was the same) by 0.01 eV (0.4%), and more held layers by 0.01 eV (0.6%), where the percentages are of those energies' mean size. In rev-vdW-DF2 3.5% of the bulk crystal's phonon modes are imaginary, down to 125i cm⁻¹, so it may distort, though this slab didn't. By that functional's static energies this ending would take up more N wherever the film is stable, so a lone fragment here binds to a face that would probably be partly covered. Vibrations are taken on a rigid slab, so by the reduced mass the stretch of a bond to one of its N, other than H's, can be a quarter or more too low. The film is taken to be this form of the crystal, though it may grow in another, or be amorphous.", "method": "Plane-wave PAW DFT in our DFT code. rev-vdW-DF2 made the structures and vibrations, from starts that learned potentials proposed, and r²SCAN+rVV10, optB88-vdW and RPBE are single points on those structures. optB88-vdW is close kin to rev-vdW-DF2, so their agreement shows little, and RPBE has no dispersion, so it binds large fragments too weakly. A star marks what is adsorbed. Each fragment is alone in its cell on a clean face, where a film that grows is crowded and rough. Energies are electronic, with no zero-point energy unless they say so. The slab is Mo72N36, with its lowest 72 atoms held, in a cell of 1.08 nm² by 27.5 Å, with a dipole correction. Its k-mesh is 2×2 shifted for structures and 3×3 shifted for energies, which are extrapolated from a Gaussian smearing of 0.2 eV. Each energy had a search for lower electronic states. rev-vdW-DF2's also tested for a magnet, and the other methods have spin only where it found one. Wavenumbers are with the slab held still, so by the reduced mass the stretch of a bond to one of its atoms is too low, by up to about half where that atom is much the lighter. Reactants and products are each at their lowest found, and apart, from runs that aren't among those timed here. Atoms count as bonded within 1.22 times the sum of their covalent radii plus 0.1 Å, and hollows of different stacking aren't told apart.", "search": "The learned potential PET-MAD began 18 scans and 40 guesses with the bonds half made, and refined the lowest, which it also tried at 24 other places. Another learned potential climbed from 32 copies of the lowest tops. DFT tried 2 of the lowest paths, and a lower one may exist. Moves between sites and conformers are taken to be faster than the step. One calculator jumped between all these structures, which is the likely cause of any warning on its trajectory's energy.", "known_errors": ["Against 15 barriers of small molecules on Ru, Rh, Ir and NiAl, derived from measurements (three are those of functionals that match molecular beams, one of them RPBE), the mean absolute error was 0.41 eV (46% of the mean size) in rev-vdW-DF2, 0.50 (55%) in r²SCAN+rVV10, 0.35 (39%) in optB88-vdW and 0.16 (18%) in RPBE. On average rev-vdW-DF2 put the 7 from the gas 0.56 eV (77%) too low, the 5 splittings on the surface 0.29 eV (31%) too low and the 3 recombinations 0.28 eV (22%) too high. In rev-vdW-DF2, 29 differences between them of over 0.2 eV (0.87 on average) were 58% off, and 86% had the right sign. So rev-vdW-DF2 missed our pass mark (0.2 eV and 25%, with differences under 50% off and 85% right in sign). RPBE met it. Trends between faces are barely tested. No measured case had a halogen, a precursor or a large ligand, or was on Mo or a silicide.", "In all 26 whole reactions that were checked against tabulated enthalpies (of metal halides, carbonyls and RuO₄), all four methods put the way from the gaseous precursor to the film too far uphill, by a mean 1.6 to 1.9 eV a molecule (47% to 57% of the mean size). Their spread doesn't show this error, and how it's shared among the steps is unknown.", "A random 162 steps were searched again on PET-MAD alone, about three times as hard and from another seed. In rev-vdW-DF2 its top was over 0.1 eV lower (about 14% of a typical barrier) in 24, and that much higher in 11. Only 10 of the lower ones were converged saddles that lead to the products, and those were at most 0.5 eV lower.", "As a test of the program alone, VASP made r²SCAN+rVV10 single points on the same structures for 1099 steps of smaller fragments without spin. Its barriers differed from our DFT code's by a mean 0.004 eV (0.6% of their mean size), and by at most 0.03."], "outcome": "The top is a saddle that was converged on DFT's forces, with a negative curvature along its mode. DFT relaxations from its two sides gave the structures before and after it. Those could stop at 0.05 eV/Å, so either may be a shelf and no true minimum.", "top_above_the_reactants_eV": {"rev-vdW-DF2": 1.66, "r²SCAN+rVV10": 1.71, "optB88-vdW": 1.59, "RPBE": 1.74, "range": "0.15 eV, 9% of their mean size (0.12 eV without RPBE)"}, "reaction_energy_eV": {"rev-vdW-DF2": 0.56, "r²SCAN+rVV10": 0.68, "optB88-vdW": 0.62, "RPBE": 0.59, "range": "0.12 eV, 20% of their mean size (0.12 eV without RPBE)", "signs": "agree"}, "rates": {"about": "By transition-state theory, at kT/h over the highest in free energy of the top and the two sides, with no tunnelling, diffusion or count of equivalent paths. Where two fragments meet, a constant is per site, and is to be multiplied by both coverages. The adsorbate's atoms vibrate harmonically on a rigid slab, with imaginary modes and those under 50 cm⁻¹ raised to that, which understates the entropy of what is loosely bound.", "°C": [200, 300, 400], "forward": {"rev-vdW-DF2_zero_point_change_to_the_top_eV": -0.04, "rev-vdW-DF2_prefactor_over_the_top_at_300_°C_per_s": "6.3e+12", "log10_rate_constant_per_s": {"rev-vdW-DF2": [-4.6, -1.5, 0.6], "r²SCAN+rVV10": [-5.0, -1.9, 0.3], "optB88-vdW": [-3.8, -0.9, 1.2], "RPBE": [-5.4, -2.2, 0.1], "range": [1.6, 1.3, 1.1], "range_without_RPBE": [1.2, 1.0, 0.9]}}, "backward": {"rev-vdW-DF2_zero_point_change_to_the_top_eV": -0.03, "rev-vdW-DF2_prefactor_over_the_top_at_300_°C_per_s": "2.3e+12", "log10_rate_constant_per_s": {"rev-vdW-DF2": [0.8, 2.9, 4.3], "r²SCAN+rVV10": [1.7, 3.6, 4.9], "optB88-vdW": [2.2, 4.0, 5.3], "RPBE": [0.4, 2.5, 4.0], "range": [1.8, 1.5, 1.3], "range_without_RPBE": [1.4, 1.1, 1.0]}}}, "in_rev-vdW-DF2": {"apart": {"Mo(NH)F3*": "Mo to 4 Mo; F to 1 Mo (×3); N to 1 Mo", "MoF3*": "Mo to 4 Mo; F to 1 Mo (×2)", "NH*": "N to 4 Mo"}, "along_the_path": {"before": {"eV_against_the_top_on_the_structures_mesh": -1.65, "parting_Mo1–N5_Å": 1.86, "bonded": "Mo to 4 Mo; F to 1 Mo (×3); N to 1 Mo"}, "top": {"eV_against_the_top_on_the_structures_mesh": 0.0, "parting_Mo1–N5_Å": 2.78, "bonded": "Mo to 4 Mo; F to 1 Mo (×3); N to 2 Mo"}, "after": {"eV_against_the_top_on_the_structures_mesh": -0.98, "parting_Mo1–N5_Å": 3.87, "bonded": "Mo to 4 Mo; F to 1 Mo (×3); N to 4 Mo"}}, "at_the_top": {"bonds_to_the_slab_Å": {"Mo1–Mo(s)": [2.39, 2.73, 2.88, 3.19], "F2–Mo(s)": [2.14], "F3–Mo(s)": [2.12], "F4–Mo(s)": [2.12], "N5–Mo(s)": [2.05, 2.15]}, "own_bonds_Å": {"Mo1–F2": 2.11, "Mo1–F3": 2.05, "Mo1–F4": 2.02, "N5–H6": 1.03}, "bader_charge_e": -1.76, "bader_charges_e": {"Mo1": 1.15, "F2": -0.69, "F3": -0.69, "F4": -0.68, "N5": -1.18, "H6": 0.33}, "work_function_eV": {"clean": 4.15, "with_it": 4.32}, "d_band_centre_of_the_bonded_atoms_when_clean_eV": -0.31, "largest_move_of_a_slab_atom_Å": 0.37, "wavenumbers_cm-1": "74i 118 141 181 201 211 240 271 290 314 324 372 451 485 520 595 826 3316", "structure_Å": "Mo1 0.00 0.00 1.60; F2 -1.58 -1.37 1.84; F3 -1.59 1.25 1.89; F4 1.25 -1.57 1.85; N5 2.31 1.51 1.31; H6 2.24 2.32 1.95; Mo(s) -1.95 -1.72 -0.24; Mo(s) 0.98 1.21 -0.21; Mo(s) -1.90 1.19 -0.21; Mo(s) 0.92 -1.79 -0.24; Mo(s) 3.86 1.31 -0.17"}}, "run_times": ["a search for a fragment's poses with the learned potential PET-MAD (114 atoms): 1,086 s on 16 vCPUs (Intel Xeon).", "a search for a step's saddles with the learned potential PET-MAD (114 atoms): 590 s on 16 vCPUs (AMD EPYC).", "rev-vdW-DF2 search for a saddle and its ends in our DFT code, with the learned potential PET-MAD choosing the steps (114 atoms): 1,506 s on 16 vCPUs (AMD EPYC).", "rev-vdW-DF2 relaxation of a slab in our DFT code (108 atoms): 56 s on 16 vCPUs (AMD EPYC).", "rev-vdW-DF2 single point on a slab in our DFT code, with a search for lower electronic states, 3 runs (108 to 114 atoms): 31 to 1,487 s each on 16 vCPUs (AMD EPYC, Intel Xeon).", "r²SCAN+rVV10 single point on a slab in our DFT code, with a search for lower electronic states, 2 runs (108 to 114 atoms): 227 to 330 s each on 16 vCPUs (AMD EPYC, Intel Xeon).", "optB88-vdW single point on a slab in our DFT code, with a search for lower electronic states, 2 runs (108 to 114 atoms): 95 to 125 s each on 16 vCPUs (AMD EPYC, Intel Xeon).", "RPBE single point on a slab in our DFT code, with a search for lower electronic states, 2 runs (108 to 114 atoms): 57 to 122 s each on 16 vCPUs (AMD EPYC, Intel Xeon).", "searches for saddles and their ends with a learned potential, and not DFT (114 atoms): 25 s on one shared H100.", "rev-vdW-DF2 force constants of an adsorbate by finite differences in our DFT code (114 atoms): 2,128 s on 16 vCPUs (Intel Xeon)."]}